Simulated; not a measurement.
{"formula": "KI", "space_group": "Fm-3m", "property": "relaxed structure and ground state", "method": {"name": "vdW-DF-cx", "program": "VASP 6.6.1", "in_general": "The crystal is relaxed with density functional theory in VASP, a plane-wave PAW code, using vdW-DF-cx, a nonlocal van der Waals functional, with spin. DFT starts from a learned potential's guess (PET-MAD or PET-OMat) where that lies near the starting structure, and from the starting structure too where the guess goes far. A few collinear magnetic orders are tried wherever a moment survives, and the relaxation keeps the starting symmetry unless such an order lowers it. All this is at 0 K, for perfectly ordered crystals, without zero-point energy, spin–orbit coupling or a Hubbard U. VASP gives the energies, forces and stresses, and our own optimiser moves the atoms and the cell, with the stress corrected for the finite cutoff.", "caveats": ["Spin–orbit coupling, which is left out, may narrow this gap. In our tests on 207 iodides, pooled over methods from PBE and r²SCAN to hybrids and G₀W₀, it took 0.2 eV off the gap in the median, and up to 0.5."]}, "structure": {"cell": {"a": 7.056}, "sites": [["K", "4a", 0, 0, 0], ["I", "4b", 0.5, 0.5, 0.5]], "relaxed_in": "vdW-DF-cx", "starting_structure": "a measured one from the Crystallography Open Database", "before_relaxation": {"space_group": "Fm-3m", "cell": {"a": 7.049}, "sites": [["K", "4a", 0, 0, 0], ["I", "4b", 0.5, 0.5, 0.5]]}}, "values": {"volume_Å3_per_atom": 43.92, "density_g_per_cm3": 3.14, "formation_energy_eV_per_atom": -1.516, "band_gap_eV": 4.03, "least_direct_gap_eV": 4.03, "magnetic_order": "none"}, "measured": ["Measured at an unlisted temperature: a = 7.066 Å (Wyckoff, Crystal Structures, volume 1, 1963; COD 9008654). The relaxed volume is 0.4% smaller.", "The calculation began from the structure of COD 9009735 (the Crystallography Open Database).", "That cell is probably in kX units, and so 0.2% too short, which makes its volume 0.6% too small."], "notes_on_the_results": {"notes": ["Relaxed KI: space group Fm-3m, 2 atoms in the primitive cell, 43.92 Å³ per atom, 3.14 g/cm³", "Neighbours: K has 6 I at 3.53 Å [KI₆ octahedron]. I has 6 K at 3.53 Å.", "Formation energy: −1.516 eV per atom, from bcc K (space group Im-3m) and solid I₂ (space group Cmce).", "Magnetism: no moments survive from a start with parallel spins.", "Band gap (vdW-DF-cx): 4.03 eV, direct, at Γ. Spin–orbit coupling, which is left out, may narrow this gap. In our tests on 207 iodides, pooled over methods from PBE and r²SCAN to hybrids and G₀W₀, it took 0.2 eV off the gap in the median, and up to 0.5."]}, "run_times": {"this_calculation": ["VASP, vdW-DF-cx single point (2 atoms, 4×4×4 k-mesh, spin-polarised, light settings): 10 s on 16 vCPUs (AMD EPYC).", "The learned potential PET-OMat, finite-difference Hessian to precondition DFT's relaxation, 2 runs (2 atoms): 10 to 11 s each on 4 vCPUs (AMD EPYC).", "VASP, vdW-DF-cx relaxation, 2 runs (2 atoms, 3 steps): 28 s (4×4×4 k-mesh) and 38 s (6×6×6 k-mesh) on 16 vCPUs.", "VASP, vdW-DF-cx single point with band energies (2 atoms, 5×5×5 k-mesh, bands at 49 k-points): 8.1 min on 16 vCPUs (AMD EPYC).", "Together these used 2.5 vCPU-hours."]}}